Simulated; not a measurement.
{"formula": "Li2TiF6", "space_group": "P4_2/mnm", "property": "spin–orbit splittings at the band edges", "method": {"name": "r²SCAN with spin–orbit coupling", "program": "dft", "known_error": "In our tests on 11 semiconductors with no atom heavier than tellurium, r²SCAN's split-off energies were typically 5% under the measured ones (in Carrier and Wei, arXiv:cond-mat/0403409), while its gaps are usually too narrow, and its spin splittings have had only one test against measurement (Sakano et al., arXiv:1205.3005)."}, "notes": ["The bands, and so the gap, were made self-consistent with spin–orbit coupling, with no atom moved.", "The crystal has an inversion, which with time reversal keeps every level twofold, so no band's spins are split.", "The remaining notes are on the crystal's structure and ground state.", "The gap of a halide in r²SCAN is typically 25 to 35% too narrow, by our tests."], "structure": {"cell": {"a": 4.623, "c": 8.876}, "sites": [["Li", "4e", 0, 0, 0.3384], ["Ti", "2a", 0, 0, 0], ["F", "4f", 0.2874, 0.2874, 0], ["F", "8j", 0.3056, 0.3056, 0.3452]], "relaxed_in": "r²SCAN", "starting_structure": "a measured one from the Crystallography Open Database"}, "values": {"r²SCAN_gap_without_the_coupling_eV": 5.11, "r²SCAN_gap_with_the_coupling_eV": 5.1, "valence_top_at": "Γ", "conduction_bottom_at": "Γ", "valence_spin_splitting_meV": 0, "valence_spin_splitting_coefficient_α_eV_Å": 0, "conduction_spin_splitting_meV": 0, "conduction_spin_splitting_coefficient_α_eV_Å": 0}, "ground_state": {"method": "r²SCAN", "program": "dft", "energy_above_hull_meV_per_atom": 0, "magnetic_order": "none"}, "notes_on_the_results": {"notes": ["Without the coupling, neither edge is a threefold level that lies clear of the other bands, so no split-off energy is given."]}, "run_times": {"this_property": ["r²SCAN+SOC single point with band energies (18 atoms, 75 k-points, with a search for the band edges over many further k-points): 7 s on 16 vCPUs (AMD EPYC)."]}}